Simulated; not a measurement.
{"formula": "HfSnO4", "space_group": "I4_1md", "property": "Mössbauer parameters", "of": {"nucleus": "119Sn"}, "method": {"name": "r²SCAN", "program": "dft", "known_error": "In our tests its isomer shifts missed 27 measured ones by 0.12 mm/s on average, and its splittings were typically a quarter off, and too large for tin(II)."}, "notes": ["The parameters are for atoms at rest. Velocities are for the γ ray of 23.87 keV. The splitting has the sign of eQVzz, for the excited level's tabulated quadrupole moment Q of −132 mb (Stone, IAEA, INDC(NDS)-0833, 2021).", "The isomer shift is against CaSnO₃ or SnO₂, from the density at the nucleus by a straight line that is fitted to the measured shifts of 27 sites. How well it ranks similar crystals hasn't been tested.", "Spin–orbit coupling is left out, which can move the gradients at and beside Hf and Sn. In our tests it moved some heavy elements' by next to nothing, and Bi's in Bi₂Se₃ by over half.", "The remaining notes are on the crystal's structure and ground state.", "The gap in r²SCAN is typically 20 to 30% too narrow, by our tests."], "caution": "The crystal's structure or ground state is in some doubt; see the notes after the results.", "structure": {"cell": {"a": 6.788, "c": 6.439}, "sites": [["Hf", "4a", 0, 0, 0], ["Sn", "4a", 0, 0, 0.4966], ["O", "8b", 0, 0.1952, 0.7461], ["O", "8b", 0, 0.1949, 0.25]], "relaxed_in": "r²SCAN", "starting_structure": "a calculated one from the Alexandria database"}, "values": {"sites": {"Sn": {"isomer_shift_mm_per_s": 0.04, "quadrupole_splitting_mm_per_s": -0.33, "Vzz_1e21_V_per_m2": 3.81, "asymmetry": 0.6, "Vzz_axis": "at right angles to c"}}}, "ground_state": {"method": "r²SCAN", "program": "dft", "energy_above_hull_meV_per_atom": 50, "magnetic_order": "none"}, "notes_on_the_results": {"notes": ["By Löwdin's projections, Sn's valence shell holds 0.80 s and 1.44 p electrons, of which the p orbital along the axis of Vzz holds 0.46 electrons, and the two across it 0.49 each on average. These counts move charge from anions to cations, so they compare only between sites with like neighbours, and to about 0.03 electron. In our tests an imbalance of under 0.2 electron followed the gradient poorly. In a few test crystals an s electron was worth about +3.6 mm/s of shift, and a p electron −0.4.", "The remaining notes are on the crystal's structure and ground state.", "Learned potentials relaxed some other structures of this formula and put them higher, and DFT didn't calculate them, so one may still be lower."]}, "run_times": {"this_property": ["r²SCAN single point with electric field gradients (12 atoms, 256 k-points): 17 s on 4 vCPUs (AMD EPYC).", "r²SCAN single point (12 atoms, 256 k-points): 20 s on 4 vCPUs (AMD EPYC).", "Together these used 2.5 vCPU-minutes."]}}